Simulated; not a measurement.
{"formula": "ZrMn6AlSn5", "space_group": "P-6m2", "property": "relaxed structure and formation energy", "method": {"name": "r²SCAN", "program": "dft", "known_error": "On magnetic metals in our tests, it missed measured formation enthalpies by 0.08 eV per atom and volumes by 2% on average. Its competing phases and elements may have used any of our builds. Put on one zero, their energies agreed within 0.13 meV per atom in nine of ten, but about one magnetic run in fifty ended in another state."}, "notes": ["A learned potential took the relaxation's first steps, and DFT finished it. No distortion of lower symmetry was looked for, except any that an order of spins or orbitals brings, so the crystal may be unstable against one.", "The values with spin–orbit coupling rest on a further run, with no atom moved and the spins started along c. All the others leave it out.", "The hull is built from a list of measured and predicted phases of these elements, in the same method. Most of those were relaxed by a learned potential and then loosely by DFT, which in a few left the potential's cell as it was.", "In our tests the cohesive energies of 22 transition metals missed by 0.4 eV per atom on average, and a compound carries its elements' errors in proportion.", "The states at the Fermi level are averaged over about 0.1 eV.", "A label such as Sn1 counts that element's sites, in the structure's order.", "Our list of phases has no other structure of this formula, so none was compared.", "r²SCAN puts grey tin, the reference for Sn, about 0.1 eV per atom too far below white tin, the metal (against the real difference in Mehl et al., arXiv:2010.07168). So a metal's formation energy can be about 0.1 eV too high for each Sn atom, as our fit to measured intermetallics also finds, with a wide scatter. That changes its energy above the hull only where elemental Sn is a competing phase.", "r²SCAN can give a metal moments that are too large, or that the real one lacks, and can choose the wrong order.", "r²SCAN's large moments on Mn made several metals' volumes over 5% too large in our tests."], "caution": "Some of these results are doubtful; see the notes after them.", "values": {"formation_energy_eV_per_atom": -0.167, "energy_above_hull_meV_per_atom": 21, "cohesive_energy_eV_per_atom": 3.63, "band_gap_eV": 0.0, "states_at_fermi_level_per_eV_per_atom": 0.56, "unenhanced_sommerfeld_coefficient_mJ_per_K2_per_mol_of_atoms": 1.32, "density_g_per_cm3": 7.34, "volume_Å3_per_atom": 18.11, "magnetic_order": "antiferromagnetic", "kind_of_order_is_decided_in_this_method": true, "net_moment_μB_per_formula_unit": 0.0, "formation_energy_with_spin_orbit_eV_per_atom": -0.166, "band_gap_with_spin_orbit_eV": 0.0, "states_at_fermi_level_with_spin_orbit_per_eV_per_atom": 0.56, "dimensions_of_bonding": 3, "is_polar": false, "nearest_neighbours_Å": {"Mn–Al": 2.66, "Mn–Sn": 2.7, "Zr–Sn": 2.98}, "neighbours": {"Zr": "5 Sn (2 at 2.98 and 3 at 3.17 Å), 3 Al at 3.17 Å and 12 Mn at 3.50 Å", "Mn": "1 Al at 2.66 Å, 4 Mn (2 at 2.69 and 2 at 2.80 Å), 5 Sn at 2.70 to 2.87 Å and 2 Zr at 3.50 Å [distorted icosahedron]", "Al": "6 Mn at 2.66 Å, 3 Sn at 3.17 Å and 3 Zr at 3.17 Å", "Sn1": "6 Mn at 2.81 Å and 9 Sn (3 at 3.17 and 6 at 3.52 Å)", "Sn2": "6 Mn at 2.70 Å, 3 Zr at 3.17 Å and 3 Al at 3.17 Å", "Sn3": "6 Mn at 2.85 Å and 9 Sn (3 at 3.17 and 6 at 3.52 Å)", "Sn4": "6 Mn at 2.87 Å, 1 Zr at 2.98 Å and 7 Sn (1 at 3.05 and 6 at 3.52 Å)"}, "lowest_mixture_of_other_formulas": [{"formula": "Mn3Sn2", "space_group": "Pnma", "share_of_atoms": 0.615, "formation_energy_eV_per_atom": -0.062, "structure_is_from": "the Materials Project"}, {"formula": "ZrSn2", "space_group": "Fddd", "share_of_atoms": 0.185, "formation_energy_eV_per_atom": -0.434, "structure_is_from": "the Materials Project"}, {"formula": "MnAl", "space_group": "P4/mmm", "share_of_atoms": 0.154, "formation_energy_eV_per_atom": -0.324, "structure_is_from": "the Materials Project"}, {"formula": "ZrMnSn", "space_group": "P-62m", "share_of_atoms": 0.046, "formation_energy_eV_per_atom": -0.428, "structure_is_from": "our own calculations"}], "energy_above_that_mixture_meV_per_atom": 21}, "structure": {"cell": {"a": 5.492, "c": 9.015}, "sites": [["Zr", "1a", 0, 0, 0], ["Mn", "6n", 0.4966, 0.5034, 0.24], ["Al", "1c", "1/3", "2/3", 0], ["Sn", "1d", "1/3", "2/3", 0.5], ["Sn", "1e", "2/3", "1/3", 0], ["Sn", "1f", "2/3", "1/3", 0.5], ["Sn", "2g", 0, 0, 0.3307]], "relaxed_in": "r²SCAN", "before_relaxation": {"source": "a calculated one, made by putting other elements into a structure from the Materials Project or the Crystallography Open Database and relaxing it with the learned potential PET-OMat", "space_group": "P-6m2", "cell": {"a": 5.348, "c": 8.881}, "sites": [["Zr", "1a", 0, 0, 0], ["Mn", "6n", 0.4965, 0.5035, 0.2414], ["Al", "1c", "1/3", "2/3", 0], ["Sn", "1d", "1/3", "2/3", 0.5], ["Sn", "1e", "2/3", "1/3", 0], ["Sn", "1f", "2/3", "1/3", 0.5], ["Sn", "2g", 0, 0, 0.3282]]}}, "notes_on_the_results": {"notes": ["The formation energy is relative to ω-Zr (lower in r²SCAN than its usual form), antiferromagnetic δ-Mn (lower in r²SCAN than its usual form), fcc Al and grey Sn.", "In its magnetic order, a distortion strains the crystal by up to 0.5% and shifts atoms by up to 0.06 Å, which is averaged out in the structure that is given."]}, "run_times": {"relaxation_and_ground_state": ["The learned potential PET-OMat, first guess at the structure, which DFT may not use (13 atoms): 15 s on 4 vCPUs (AMD EPYC).", "r²SCAN single point, 2 runs (13 atoms, spin-polarised): 1.7 min (196 k-points, light settings) and 3.8 min (75 k-points) on 4 vCPUs (Intel Xeon).", "r²SCAN relaxation, 2 runs (spin-polarised): 2.3 min (13 atoms, 245 k-points, 9 steps) and 5.1 min (26 atoms, 80 k-points, 5 steps) on 4 vCPUs (Intel Xeon 6975P-C).", "r²SCAN relaxation, 3 runs (13 atoms, spin-polarised): from 4 s (196 k-points, 5 steps) to 5 s (600 k-points, 4 steps) on one H100 GPU, summing to 15 s.", "r²SCAN relaxation (13 atoms, 196 k-points, spin-polarised, 5 steps): 48 s on 16 vCPUs (AMD EPYC).", "r²SCAN single point, 18 runs (spin-polarised): from 24 s (13 atoms, 192 k-points, light settings) to 14 min (26 atoms, 300 k-points) on 4 vCPUs, summing to 36 min.", "r²SCAN single point (13 atoms, 196 k-points, spin-polarised, light settings): 27 s on 16 vCPUs (AMD EPYC).", "r²SCAN single point with band energies (26 atoms, 300 k-points, bands at 108 k-points, spin-polarised): 2.6 min on 16 vCPUs (Intel Xeon 6975P-C).", "r²SCAN single point with density of states (26 atoms, 48 k-points, 384-point k-mesh for the density of states, spin-polarised): 5.0 min on 4 vCPUs (Intel Xeon Platinum 8175M).", "r²SCAN+SOC single point with density of states (26 atoms, 48 k-points, 384-point k-mesh for the density of states): 2.5 min on 16 vCPUs (AMD EPYC).", "Together these used 5.3 vCPU-hours and 15 s of an H100."]}}